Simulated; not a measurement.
{"formula": "CsAcSnS3", "space_group": "P2_1/m", "property": "band gap", "method": {"name": "HSE06, without phonons or spin–orbit coupling, but for the values that name the coupling", "program": "dft", "known_error": "In our tests on 150 semiconductors to which it gave 1 to 4 eV, HSE06 missed the measured gap by 0.3 eV on average, and was up to about 1 eV too narrow in ionic ones."}, "notes": ["HSE06's band edges were sought on its k-mesh, at points where the ground state's bands lie at or near their edges, and where its own levels pointed to a narrower gap. So a place that symmetry doesn't fix is usually taken from those bands, and is only rough.", "The change that spin–orbit coupling makes to the gap is from HSE06 made self-consistent with it.", "Coordinates of k are in the reciprocal axes of the conventional cell."], "structure": {"cell": {"a": 8.878, "b": 4.257, "c": 11.741, "beta": 106.16}, "sites": [["Cs", "2e", 0.2435, 0.25, 0.2142], ["Ac", "2e", 0.8397, 0.25, 0.352], ["Sn", "2e", 0.3635, 0.25, 0.9349], ["S", "2e", 0.4077, 0.25, 0.7331], ["S", "2e", 0.8264, 0.25, 0.0923], ["S", "2e", 0.9215, 0.25, 0.6127]], "relaxed_in": "r²SCAN+rVV10", "starting_structure": "a calculated one from the Alexandria database"}, "values": {"band_gap_eV": 1.66, "gap_type": "indirect", "valence_top_at": "near k = (0.01, 0.13, −0.03)", "conduction_bottom_at": "Γ", "least_direct_gap_eV": 1.81, "least_direct_gap_at": "Γ", "band_gap_with_spin_orbit_eV": 1.64, "least_direct_gap_with_spin_orbit_eV": 1.79}, "ground_state": {"method": "r²SCAN+rVV10", "program": "dft", "energy_above_hull_meV_per_atom": 60, "band_gap_eV": 1.34, "band_gap_with_spin_orbit_eV": 1.32, "magnetic_order": "none"}, "notes_on_the_results": {"notes": ["At their nearest, the two edges' k-points lie 0.20 Å⁻¹ apart."]}, "run_times": {"this_property": ["HSE06 single point with band energies (12 atoms, 48 k-points, bands at 3 k-points): 68 s on 32 vCPUs (Intel Xeon).", "HSE06 single point with band energies (12 atoms, 12 k-points, bands at 1 k-point): 19 s on 16 vCPUs (Intel Xeon).", "HSE06+SOC single point with band energies (12 atoms, 12 k-points, bands at 1 k-point): 13 min on 32 vCPUs (Intel Xeon).", "Together these used 7.4 vCPU-hours."]}}